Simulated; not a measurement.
{"formula": "SrPd2Ga3", "space_group": "Cmcm", "property": "orbital make-up of the electronic states", "method": {"name": "r²SCAN, with Löwdin's projections of the states", "program": "our DFT code", "known_error": "In our tests on 61 crystals, our DFT code and VASP agreed within 0.05 eV on a centre and 1 point on a share nine times in ten, but another choice of orbitals often changes a share by 10 to 60% of itself, and typically moves a centre by 0.1 eV, or by 0.3 for an early metal's d and 0.7 for a metal's p."}, "notes": ["Our DFT code projects the states on free atoms' orbitals, made orthogonal by Löwdin's method, and our own script averages over energy, so counts and shares are approximate.", "A shell's centre is the mean energy of the middle 80% of its filled states, over all its element's atoms, and its marks are the means around their 10% and 90% points. Its count includes its share of the bonds, so a formally empty shell has one too.", "Energies are from the Fermi level, and states are counted down to −12 eV, or −17 for Ga 4s and Ga 4p. A shell may have gaps between its marks, so its centre is a mean and needn't be a level. Weight in a distant band can pull a mark far out, and the centre too.", "Densities of states are of both spins, and are converged to about 5%, except beside narrow peaks and in dips. Those at the Fermi level are averaged over about 0.1 eV, so beside a steep edge they take in its tail.", "The rest of the states lies in shells that aren't named, such as most elements' outer s, or in no orbital, as between the atoms. Most metals' empty p shells aren't projected on, so their neighbours' counts and shares take in part of that weight.", "The empty d shell of Sr is projected on for the shares, and not for the counts.", "The d shell of Sr is wide enough to take in part of the neighbours' states, so its weight at the Fermi level can be too high."], "structure": {"cell": {"a": 10.253, "b": 8.09, "c": 5.556}, "sites": [["Sr", "4c", 0, 0.1638, 0.25], ["Pd", "8e", 0.291, 0, 0], ["Ga", "4c", 0, 0.5655, 0.25], ["Ga", "8g", 0.1829, 0.7804, 0.25]], "relaxed_in": "r²SCAN", "starting_structure": "a calculated one from the Alexandria database"}, "values": {"filled_shells": {"Pd 4d": {"electrons_per_atom": 9.3, "centre_eV": -3.63, "lower_mark_eV": -5.3, "upper_mark_eV": -2.1}, "Ga 4s": {"electrons_per_atom": 1.2, "centre_eV": -6.72, "lower_mark_eV": -9.2, "upper_mark_eV": -1.9}, "Ga 4p": {"electrons_per_atom": 2.3, "centre_eV": -3.13, "lower_mark_eV": -7.3, "upper_mark_eV": -0.5}}, "states_at_the_fermi_level_per_eV_per_atom": 0.43, "mean_states_per_eV_per_atom_in_ranges_from_the_fermi_level": {"−1.5 to 0 eV": 0.41, "−0.3 to 0 eV": 0.39, "0 to 0.3 eV": 0.4, "0 to 1.5 eV": 0.31}, "shares_at_the_fermi_level_percent": {"Ga 4p": 51, "Pd 4d": 21, "Sr 4d": 17, "Ga 4s": 5, "the rest": 6}, "states_at_the_fermi_level_per_eV_per_atom_of_its_element": {"Sr 4d": 0.46, "Pd 4d": 0.27, "Ga 4s": 0.042, "Ga 4p": 0.45}}, "ground_state": {"method": "r²SCAN", "program": "our DFT code", "energy_above_hull_meV_per_atom": 28, "magnetic_order": "none"}, "notes_on_the_results": {"notes": ["Within 1.5 eV of the Fermi level the density of states, per eV and atom and averaged over about 0.1 eV, is highest (0.48) at the lower end of that range. Within 1.5 eV of the Fermi level it is lowest (0.22) at +1.10 eV."]}, "run_times": {"this_property": ["Our DFT code, r²SCAN single point with density of states, 2 runs (12 atoms, 252 k-points, 1,452-point k-mesh for the density of states): 34 to 37 s each on 16 vCPUs (AMD EPYC).", "Of these, the runs added for the analysis of the shells (methods run: r²SCAN) used 9.1 vCPU-minutes.", "Of these, the runs added for the analysis of the Fermi level (methods run: r²SCAN) used 9.9 vCPU-minutes.", "A calculation may also rest on runs that weren't added for it."]}}